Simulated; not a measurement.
{"material": "amorphous B₀.₅Ba₀.₅O₀.₉₁N₀.₂₃ on GaN", "family": "amorphous insulators on GaN and silicon carbide", "design": {"channel": "GaN", "host": "Ba", "guest": "B", "share": 0.5, "nitrogen": 0.2}, "what": "one periodic stack of amorphous B₀.₅Ba₀.₅O₀.₉₁N₀.₂₃ and GaN(0001), with two interfaces", "formula": "Ba28Ga120B28H18N134O58", "method": "Quenched from the melt with the learned potential PET-MAD, and partly relaxed in r²SCAN with the channel's inner planes held. The barriers use this stack's line-up, HSE06 edges for the channel, and dielectric-dependent PBE0 edges for the vibrating glass. The channel is two mirrored halves, whose backs are capped with hydrogen and face each other across a gap.", "check_against_measurements": {"summary": "Barriers for holes were compared with 18 photoemission values from three groups, mostly of simple oxides on GaN. A change of insulator within one group's values was 0.63 eV off, against 1.03 eV for predicting no change, but among the metal oxides alone it was hardly better than predicting no change. Barriers for electrons failed the same check (1.6 eV off, no better than no change), and oxynitrides, the interface's own dipole and the other properties are unchecked.", "properties": {"barrier for holes": {"bar": "missed, with an error in a change of 0.63 eV, where 0.5 was allowed and predicting no change gives 1.03", "least_change_taken_as_resolved": "0.65 eV"}}, "failed": {"barrier for electrons": "an error in a change of 1.63 eV, against a bar of 0.50 and 1.60 for predicting no change"}}, "known_limit": "Against 12 measured cases on GaN and SiC, ten of this method's conduction edges were within about 0.8 eV, as often high as low. MgO's was about 3 eV too low, and that of an oxide of Al and Ti 1.5 eV too high. So a change in the barrier for electrons between insulators was no better than predicting none.", "caveats": ["By our own rule, a cell is partly crystallised if its cations' strongest Bragg peak is over half a perfect crystal's. Glassy ones have 0.15 to 0.4 of it, and some lie between.", "The hybrid's gaps of these glasses can miss those of real films by about 2 eV either way. Silica's is 9.9 eV against a measured 8.9 (Afanas'ev and Stesmans, 2000), and MgO's barriers on GaN are 2.3 eV for holes and 0.1 for electrons, against a measured 1.2 and 2.8 (Supardan and colleagues, 2019)."], "quench_ps": 13.8, "partly_crystallised": false, "strongest_bragg_peak_of_the_cations": 0.111, "barriers_ev": {"electrons": 2.411, "holes": -0.239}, "r2scan_gap_at_one_k_point_ev": 0.328, "largest_force_left_ev_angstrom": 0.272, "structure_from_learned_potential": {"lattice_angstrom": [[9.567, 5.524, 0.0], [-9.567, 5.524, 0.0], [0.0, 0.0, 51.885]], "sites_fractional": [["Ga", 0.003, 0.5021, 0.5384], ["Ga", 0.1617, 0.8256, 0.544], ["Ga", 0.9854, 0.9898, 0.5389], ["Ga", 0.1694, 0.3411, 0.5452], ["Ga", 0.3514, 0.6782, 0.5448], ["Ga", 0.3271, 0.1552, 0.5412], ["Ga", 0.5037, 0.4987, 0.5441], ["Ga", 0.6793, 0.8352, 0.538], ["Ga", 0.4946, 0.9968, 0.5414], ["Ga", 0.6656, 0.3358, 0.5344], ["Ga", 0.8357, 0.691, 0.5413], ["Ga", 0.8388, 0.1703, 0.54], ["N", 0.1739, 0.6658, 0.5299], ["N", 0.326, 0.9909, 0.5282], ["N", 0.1611, 0.1649, 0.5315], ["N", 0.3389, 0.5031, 0.531], ["N", 0.5121, 0.8411, 0.5282], ["N", 0.4941, 0.3278, 0.5289], ["N", 0.6616, 0.6607, 0.5273], ["N", 0.8333, 0.0069, 0.5261], ["N", 0.6682, 0.1687, 0.5294], ["N", 0.8345, 0.5104, 0.5322], ["N", 0.0062, 0.8363, 0.5271], ["N", 0.002, 0.3377, 0.5278], ["Ga", 0.1701, 0.6686, 0.4915], ["Ga", 0.3316, 0.9982, 0.491], ["Ga", 0.1659, 0.1673, 0.4918], ["Ga", 0.334, 0.5011, 0.4926], ["Ga", 0.5006, 0.8335, 0.4908], ["Ga", 0.4966, 0.3332, 0.4904], ["Ga", 0.6649, 0.6649, 0.4901], ["Ga", 0.8332, 0.0006, 0.4892], ["Ga", 0.6664, 0.164, 0.4904], ["Ga", 0.8352, 0.5032, 0.49], ["Ga", 0.0021, 0.834, 0.4901], ["Ga", 0.0015, 0.3335, 0.4904], ["N", 0.0, 0.5, 0.4784], ["N", 0.1667, 0.8333, 0.4784], ["N", 0.0, 0.0, 0.4784], ["N", 0.1667, 0.3333, 0.4784], ["N", 0.3333, 0.6667, 0.4784], ["N", 0.3333, 0.1667, 0.4784], ["N", 0.5, 0.5, 0.4784], ["N", 0.6667, 0.8333, 0.4784], ["N", 0.5, 0.0, 0.4784], ["N", 0.6667, 0.3333, 0.4784], ["N", 0.8333, 0.6667, 0.4784], ["N", 0.8333, 0.1667, 0.4784], ["Ga", 0.0, 0.5, 0.4407], ["Ga", 0.1667, 0.8333, 0.4407], ["Ga", 0.0, 0.0, 0.4407], ["Ga", 0.1667, 0.3333, 0.4407], ["Ga", 0.3333, 0.6667, 0.4407], ["Ga", 0.3333, 0.1667, 0.4407], ["Ga", 0.5, 0.5, 0.4407], ["Ga", 0.6667, 0.8333, 0.4407], ["Ga", 0.5, 0.0, 0.4407], ["Ga", 0.6667, 0.3333, 0.4407], ["Ga", 0.8333, 0.6667, 0.4407], ["Ga", 0.8333, 0.1667, 0.4407], ["N", 0.1667, 0.6667, 0.4283], ["N", 0.3333, 1.0, 0.4283], ["N", 0.1667, 0.1667, 0.4283], ["N", 0.3333, 0.5, 0.4283], ["N", 0.5, 0.8333, 0.4283], ["N", 0.5, 0.3333, 0.4283], ["N", 0.6667, 0.6667, 0.4283], ["N", 0.8333, 1.0, 0.4283], ["N", 0.6667, 0.1667, 0.4283], ["N", 0.8333, 0.5, 0.4283], ["N", 0.0, 0.8333, 0.4283], ["N", 1.0, 0.3333, 0.4283], ["Ga", 0.1667, 0.6667, 0.3906], ["Ga", 0.3333, 1.0, 0.3906], ["Ga", 0.1667, 0.1667, 0.3906], ["Ga", 0.3333, 0.5, 0.3906], ["Ga", 0.5, 0.8333, 0.3906], ["Ga", 0.5, 0.3333, 0.3906], ["Ga", 0.6667, 0.6667, 0.3906], ["Ga", 0.8333, 1.0, 0.3906], ["Ga", 0.6667, 0.1667, 0.3906], ["Ga", 0.8333, 0.5, 0.3906], ["Ga", 0.0, 0.8333, 0.3906], ["Ga", 1.0, 0.3333, 0.3906], ["N", 0.0, 0.5, 0.3783], ["N", 0.1667, 0.8333, 0.3783], ["N", 0.0, 0.0, 0.3783], ["N", 0.1667, 0.3333, 0.3783], ["N", 0.3333, 0.6667, 0.3783], ["N", 0.3333, 0.1667, 0.3783], ["N", 0.5, 0.5, 0.3783], ["N", 0.6667, 0.8333, 0.3783], ["N", 0.5, 0.0, 0.3783], ["N", 0.6667, 0.3333, 0.3783], ["N", 0.8333, 0.6667, 0.3783], ["N", 0.8333, 0.1667, 0.3783], ["Ga", 0.0, 0.5, 0.3405], ["Ga", 0.1667, 0.8333, 0.3405], ["Ga", 0.0, 0.0, 0.3405], ["Ga", 0.1667, 0.3333, 0.3405], ["Ga", 0.3333, 0.6667, 0.3405], ["Ga", 0.3333, 0.1667, 0.3405], ["Ga", 0.5, 0.5, 0.3405], ["Ga", 0.6667, 0.8333, 0.3405], ["Ga", 0.5, 0.0, 0.3405], ["Ga", 0.6667, 0.3333, 0.3405], ["Ga", 0.8333, 0.6667, 0.3405], ["Ga", 0.8333, 0.1667, 0.3405], ["N", 0.1667, 0.6667, 0.3282], ["N", 0.3333, 1.0, 0.3282], ["N", 0.1667, 0.1667, 0.3282], ["N", 0.3333, 0.5, 0.3282], ["N", 0.5, 0.8333, 0.3282], ["N", 0.5, 0.3333, 0.3282], ["N", 0.6667, 0.6667, 0.3282], ["N", 0.8333, 1.0, 0.3282], ["N", 0.6667, 0.1667, 0.3282], ["N", 0.8333, 0.5, 0.3282], ["N", 0.0, 0.8333, 0.3282], ["N", 1.0, 0.3333, 0.3282], ["H", 0.3333, 1.0, 0.3085], ["H", 0.1667, 0.1667, 0.3085], ["H", 0.3333, 0.5, 0.3085], ["H", 0.5, 0.8333, 0.3085], ["H", 0.6667, 0.6667, 0.3085], ["H", 0.6667, 0.1667, 0.3085], ["H", 0.8333, 0.5, 0.3085], ["H", 0.0, 0.8333, 0.3085], ["H", 1.0, 0.3333, 0.3085], ["Ga", 0.9994, 0.5152, 0.0008], ["Ga", 0.1472, 0.8148, 0.0009], ["Ga", 0.9979, 0.0037, 0.0004], ["Ga", 0.1711, 0.3388, 0.9961], ["Ga", 0.3415, 0.6764, 0.9998], ["Ga", 0.3309, 0.1644, 0.006], ["Ga", 0.4962, 0.5009, 0.999], ["Ga", 0.6785, 0.8355, 0.0006], ["Ga", 0.5087, 0.0003, 0.9996], ["Ga", 0.6706, 0.337, 0.9995], ["Ga", 0.847, 0.6644, 0.0017], ["Ga", 0.8284, 0.1688, 0.9996], ["N", 0.1739, 0.6676, 0.0135], ["N", 0.3278, 0.9911, 0.0093], ["N", 0.1652, 0.1685, 0.0123], ["N", 0.3329, 0.5051, 0.0118], ["N", 0.5102, 0.8347, 0.0128], ["N", 0.4984, 0.3333, 0.0115], ["N", 0.6715, 0.6613, 0.0111], ["N", 0.8362, 0.0073, 0.013], ["N", 0.6642, 0.1696, 0.0129], ["N", 0.8303, 0.4955, 0.0149], ["N", 0.9991, 0.8407, 0.0139], ["N", 0.0008, 0.34, 0.0089], ["Ga", 0.168, 0.6661, 0.0508], ["Ga", 0.333, 0.9972, 0.0501], ["Ga", 0.1645, 0.1672, 0.0504], ["Ga", 0.3327, 0.5005, 0.0494], ["Ga", 0.5013, 0.8328, 0.0502], ["Ga", 0.5021, 0.3356, 0.0503], ["Ga", 0.6671, 0.6656, 0.0496], ["Ga", 0.8334, 0.0009, 0.0503], ["Ga", 0.6669, 0.1674, 0.0501], ["Ga", 0.8329, 0.4991, 0.0514], ["Ga", 0.9997, 0.8346, 0.051], ["Ga", 0.0005, 0.3343, 0.0487], ["N", 0.0, 0.5, 0.0624], ["N", 0.1667, 0.8333, 0.0624], ["N", 0.0, 0.0, 0.0624], ["N", 0.1667, 0.3333, 0.0624], ["N", 0.3333, 0.6667, 0.0624], ["N", 0.3333, 0.1667, 0.0624], ["N", 0.5, 0.5, 0.0624], ["N", 0.6667, 0.8333, 0.0624], ["N", 0.5, 0.0, 0.0624], ["N", 0.6667, 0.3333, 0.0624], ["N", 0.8333, 0.6667, 0.0624], ["N", 0.8333, 0.1667, 0.0624], ["Ga", 0.0, 0.5, 0.1001], ["Ga", 0.1667, 0.8333, 0.1001], ["Ga", 0.0, 0.0, 0.1001], ["Ga", 0.1667, 0.3333, 0.1001], ["Ga", 0.3333, 0.6667, 0.1001], ["Ga", 0.3333, 0.1667, 0.1001], ["Ga", 0.5, 0.5, 0.1001], ["Ga", 0.6667, 0.8333, 0.1001], ["Ga", 0.5, 0.0, 0.1001], ["Ga", 0.6667, 0.3333, 0.1001], ["Ga", 0.8333, 0.6667, 0.1001], ["Ga", 0.8333, 0.1667, 0.1001], ["N", 0.1667, 0.6667, 0.1125], ["N", 0.3333, 1.0, 0.1125], ["N", 0.1667, 0.1667, 0.1125], ["N", 0.3333, 0.5, 0.1125], ["N", 0.5, 0.8333, 0.1125], ["N", 0.5, 0.3333, 0.1125], ["N", 0.6667, 0.6667, 0.1125], ["N", 0.8333, 1.0, 0.1125], ["N", 0.6667, 0.1667, 0.1125], ["N", 0.8333, 0.5, 0.1125], ["N", 0.0, 0.8333, 0.1125], ["N", 1.0, 0.3333, 0.1125], ["Ga", 0.1667, 0.6667, 0.1502], ["Ga", 0.3333, 1.0, 0.1502], ["Ga", 0.1667, 0.1667, 0.1502], ["Ga", 0.3333, 0.5, 0.1502], ["Ga", 0.5, 0.8333, 0.1502], ["Ga", 0.5, 0.3333, 0.1502], ["Ga", 0.6667, 0.6667, 0.1502], ["Ga", 0.8333, 1.0, 0.1502], ["Ga", 0.6667, 0.1667, 0.1502], ["Ga", 0.8333, 0.5, 0.1502], ["Ga", 0.0, 0.8333, 0.1502], ["Ga", 1.0, 0.3333, 0.1502], ["N", 0.0, 0.5, 0.1625], ["N", 0.1667, 0.8333, 0.1625], ["N", 0.0, 0.0, 0.1625], ["N", 0.1667, 0.3333, 0.1625], ["N", 0.3333, 0.6667, 0.1625], ["N", 0.3333, 0.1667, 0.1625], ["N", 0.5, 0.5, 0.1625], ["N", 0.6667, 0.8333, 0.1625], ["N", 0.5, 0.0, 0.1625], ["N", 0.6667, 0.3333, 0.1625], ["N", 0.8333, 0.6667, 0.1625], ["N", 0.8333, 0.1667, 0.1625], ["Ga", 0.0, 0.5, 0.2002], ["Ga", 0.1667, 0.8333, 0.2002], ["Ga", 0.0, 0.0, 0.2002], ["Ga", 0.1667, 0.3333, 0.2002], ["Ga", 0.3333, 0.6667, 0.2002], ["Ga", 0.3333, 0.1667, 0.2002], ["Ga", 0.5, 0.5, 0.2002], ["Ga", 0.6667, 0.8333, 0.2002], ["Ga", 0.5, 0.0, 0.2002], ["Ga", 0.6667, 0.3333, 0.2002], ["Ga", 0.8333, 0.6667, 0.2002], ["Ga", 0.8333, 0.1667, 0.2002], ["N", 0.1667, 0.6667, 0.2126], ["N", 0.3333, 1.0, 0.2126], ["N", 0.1667, 0.1667, 0.2126], ["N", 0.3333, 0.5, 0.2126], ["N", 0.5, 0.8333, 0.2126], ["N", 0.5, 0.3333, 0.2126], ["N", 0.6667, 0.6667, 0.2126], ["N", 0.8333, 1.0, 0.2126], ["N", 0.6667, 0.1667, 0.2126], ["N", 0.8333, 0.5, 0.2126], ["N", 0.0, 0.8333, 0.2126], ["N", 1.0, 0.3333, 0.2126], ["H", 0.3333, 1.0, 0.2322], ["H", 0.1667, 0.1667, 0.2322], ["H", 0.3333, 0.5, 0.2322], ["H", 0.5, 0.8333, 0.2322], ["H", 0.6667, 0.6667, 0.2322], ["H", 0.6667, 0.1667, 0.2322], ["H", 0.8333, 0.5, 0.2322], ["H", 0.0, 0.8333, 0.2322], ["H", 1.0, 0.3333, 0.2322], ["B", 0.3327, 0.3988, 0.9518], ["B", 0.2655, 0.776, 0.7655], ["O", 0.2657, 0.3131, 0.8644], ["O", 0.1717, 0.9673, 0.6514], ["O", 0.3433, 0.7343, 0.9651], ["O", 0.6659, 0.8957, 0.7425], ["O", 0.3607, 0.3864, 0.9251], ["O", 0.6241, 0.4414, 0.8114], ["Ba", 0.2064, 0.4149, 0.779], ["O", 0.7448, 0.3124, 0.6492], ["B", 0.7591, 0.7902, 0.8417], ["B", 0.9406, 0.4409, 0.8203], ["O", 0.6716, 0.6502, 0.8333], ["Ba", 0.9769, 0.1192, 0.8458], ["O", 0.6641, 0.195, 0.7779], ["O", 0.3034, 0.7814, 0.6741], ["Ba", 0.4577, 0.1015, 0.8011], ["O", 0.4587, 0.4977, 0.964], ["O", 0.4868, 0.0836, 0.7032], ["O", 0.9614, 0.4994, 0.7985], ["Ba", 0.7526, 0.4466, 0.759], ["B", 0.0954, 0.5609, 0.7403], ["O", 0.0589, 0.8686, 0.7204], ["N", 0.6964, 0.8785, 0.842], ["Ba", 0.5803, 0.7396, 0.7809], ["O", 0.8495, 0.0475, 0.673], ["O", 0.1151, 0.1115, 0.8902], ["Ba", 0.3419, 0.3333, 0.6107], ["O", 0.3269, 0.2123, 0.6574], ["O", 0.9801, 0.9746, 0.9647], ["O", 0.8307, 0.8374, 0.5643], ["B", 0.921, 0.0428, 0.6513], ["O", 0.1269, 0.5639, 0.6569], ["O", 0.9366, 0.3946, 0.5871], ["O", 0.4341, 0.5089, 0.7545], ["N", 0.5316, 0.984, 0.9641], ["Ba", 0.4269, 0.0278, 0.6528], ["B", 0.6689, 0.0439, 0.9517], ["O", 0.4895, 0.8876, 0.6165], ["N", 0.1435, 0.3639, 0.5806], ["Ba", 0.823, 0.1538, 0.7562], ["Ba", 0.6277, 0.7427, 0.605], ["O", 0.8612, 0.6885, 0.6306], ["O", 0.5405, 0.9873, 0.849], ["O", 0.7926, 0.1356, 0.9647], ["O", 0.8946, 0.1716, 0.5741], ["Ba", 0.8102, 0.8474, 0.709], ["O", 0.3488, 0.8828, 0.9313], ["O", 0.206, 0.736, 0.8322], ["B", 0.4537, 0.8743, 0.5905], ["O", 0.7258, 0.8266, 0.9664], ["Ba", 0.4409, 0.8451, 0.7185], ["N", 0.9354, 0.3812, 0.8426], ["B", 0.9959, 0.3125, 0.5811], ["N", 0.0719, 0.1225, 0.6499], ["Ba", 0.9709, 0.1878, 0.9251], ["Ba", 0.2847, 0.1177, 0.7311], ["O", 0.096, 0.7713, 0.5767], ["Ba", 0.0497, 0.7925, 0.7938], ["B", 0.8557, 0.3329, 0.8668], ["B", 0.5195, 0.5331, 0.7346], ["O", 0.7426, 0.3479, 0.8724], ["O", 0.7283, 0.2294, 0.7165], ["B", 0.4902, 0.391, 0.9212], ["O", 0.0547, 0.1619, 0.7985], ["O", 0.5527, 0.2882, 0.7269], ["N", 0.0367, 0.6381, 0.7292], ["B", 0.6123, 0.9282, 0.845], ["Ba", 0.7361, 0.1265, 0.6164], ["N", 0.3138, 0.5735, 0.6839], ["Ba", 0.1417, 0.891, 0.8605], ["Ba", 0.0279, 0.9242, 0.6071], ["O", 0.6817, 0.0116, 0.9268], ["O", 0.6568, 0.606, 0.7332], ["O", 0.9962, 0.6671, 0.9775], ["Ba", 0.5848, 0.3808, 0.6769], ["N", 0.1967, 0.319, 0.9613], ["N", 0.4067, 0.738, 0.5791], ["B", 0.4073, 0.8642, 0.9538], ["B", 0.6967, 0.5814, 0.8115], ["O", 0.3405, 0.1359, 0.5768], ["N", 0.4732, 0.0024, 0.5773], ["Ba", 0.2164, 0.5344, 0.8613], ["B", 0.2436, 0.1981, 0.8781], ["B", 0.1879, 0.1036, 0.654], ["O", 0.4406, 0.4699, 0.709], ["O", 0.764, 0.6603, 0.6731], ["B", 0.3749, 0.5197, 0.696], ["O", 0.2285, 0.6407, 0.7548], ["N", 0.3239, 0.8132, 0.7905], ["B", 0.4429, 0.1088, 0.5877], ["O", 0.2519, 0.1597, 0.7794], ["O", 0.1541, 0.0362, 0.8189], ["Ba", 0.7392, 0.4453, 0.6062], ["O", 0.8535, 0.8147, 0.931], ["Ba", 0.5749, 0.1149, 0.8953], ["N", 0.4981, 0.2698, 0.9312], ["O", 0.3214, 0.617, 0.815], ["B", 0.1545, 0.1202, 0.7986], ["O", 0.1395, 0.7738, 0.907], ["O", 0.3145, 0.7004, 0.9021], ["O", 0.5099, 0.1869, 0.6087], ["B", 0.7475, 0.6388, 0.6472], ["B", 0.8533, 0.8713, 0.954], ["Ba", 0.5474, 0.4077, 0.8592], ["B", 0.1078, 0.7883, 0.7327], ["B", 0.5924, 0.1983, 0.7164], ["O", 0.7806, 0.668, 0.7927], ["B", 0.2472, 0.641, 0.6704], ["Ba", 0.9275, 0.31, 0.6812], ["O", 0.5468, 0.4998, 0.5781], ["Ba", 0.0326, 0.7311, 0.6753], ["Ba", 0.2161, 0.0479, 0.9296], ["Ba", 0.8719, 0.5956, 0.9272], ["Ba", 0.552, 0.7105, 0.9264], ["B", 0.6003, 0.3172, 0.9488], ["O", 0.5957, 0.5022, 0.9092], ["O", 0.0419, 0.4201, 0.7411], ["N", 0.2302, 0.8626, 0.7499], ["O", 0.342, 0.1532, 0.8799], ["B", 0.2603, 0.7736, 0.9125], ["O", 0.6144, 0.5494, 0.637], ["O", 0.8909, 0.836, 0.8492], ["N", 0.7079, 0.3795, 0.9645], ["B", 0.285, 0.7199, 0.8126], ["O", 0.9008, 0.2687, 0.8842], ["O", 0.8397, 0.9684, 0.6297], ["Ba", 0.1671, 0.6162, 0.605]]}, "structure_after_r2scan": {"lattice_angstrom": [[9.567, 5.524, 0.0], [-9.567, 5.524, 0.0], [0.0, 0.0, 51.885]], "sites_fractional": [["Ga", 0.0022, 0.5013, 0.5417], ["Ga", 0.1641, 0.8255, 0.5436], ["Ga", 0.9851, 0.9874, 0.5395], ["Ga", 0.1685, 0.34, 0.5447], ["Ga", 0.3512, 0.6772, 0.5443], ["Ga", 0.3295, 0.1552, 0.5414], ["Ga", 0.5035, 0.4973, 0.5441], ["Ga", 0.6772, 0.8346, 0.5386], ["Ga", 0.4947, 0.9961, 0.5413], ["Ga", 0.6658, 0.3375, 0.5345], ["Ga", 0.8342, 0.6885, 0.5409], ["Ga", 0.8377, 0.1731, 0.5399], ["N", 0.1729, 0.6637, 0.5299], ["N", 0.3276, 0.9916, 0.528], ["N", 0.1619, 0.1631, 0.5317], ["N", 0.3388, 0.5018, 0.5307], ["N", 0.5117, 0.8412, 0.5277], ["N", 0.4938, 0.3275, 0.5284], ["N", 0.6612, 0.6617, 0.5272], ["N", 0.8335, 0.0077, 0.527], ["N", 0.6668, 0.1692, 0.529], ["N", 0.8347, 0.5108, 0.5308], ["N", 0.0059, 0.8349, 0.5271], ["N", 0.0021, 0.3375, 0.5274], ["Ga", 0.1689, 0.667, 0.4921], ["Ga", 0.3316, 0.998, 0.4911], ["Ga", 0.1659, 0.1671, 0.4922], ["Ga", 0.334, 0.5009, 0.4927], ["Ga", 0.5005, 0.8337, 0.4908], ["Ga", 0.4968, 0.333, 0.4905], ["Ga", 0.665, 0.6651, 0.4903], ["Ga", 0.8332, 0.001, 0.4898], ["Ga", 0.6663, 0.1645, 0.4906], ["Ga", 0.8363, 0.5039, 0.4909], ["Ga", 0.0021, 0.8338, 0.4903], ["Ga", 0.0016, 0.3343, 0.4908], ["N", 0.0, 0.5, 0.4784], ["N", 0.1667, 0.8333, 0.4784], ["N", 0.0, 0.0, 0.4784], ["N", 0.1667, 0.3333, 0.4784], ["N", 0.3333, 0.6667, 0.4784], ["N", 0.3333, 0.1667, 0.4784], ["N", 0.5, 0.5, 0.4784], ["N", 0.6667, 0.8333, 0.4784], ["N", 0.5, 0.0, 0.4784], ["N", 0.6667, 0.3333, 0.4784], ["N", 0.8333, 0.6667, 0.4784], ["N", 0.8333, 0.1667, 0.4784], ["Ga", 0.0, 0.5, 0.4407], ["Ga", 0.1667, 0.8333, 0.4407], ["Ga", 0.0, 0.0, 0.4407], ["Ga", 0.1667, 0.3333, 0.4407], ["Ga", 0.3333, 0.6667, 0.4407], ["Ga", 0.3333, 0.1667, 0.4407], ["Ga", 0.5, 0.5, 0.4407], ["Ga", 0.6667, 0.8333, 0.4407], ["Ga", 0.5, 0.0, 0.4407], ["Ga", 0.6667, 0.3333, 0.4407], ["Ga", 0.8333, 0.6667, 0.4407], ["Ga", 0.8333, 0.1667, 0.4407], ["N", 0.1667, 0.6667, 0.4283], ["N", 0.3333, 1.0, 0.4283], ["N", 0.1667, 0.1667, 0.4283], ["N", 0.3333, 0.5, 0.4283], ["N", 0.5, 0.8333, 0.4283], ["N", 0.5, 0.3333, 0.4283], ["N", 0.6667, 0.6667, 0.4283], ["N", 0.8333, 1.0, 0.4283], ["N", 0.6667, 0.1667, 0.4283], ["N", 0.8333, 0.5, 0.4283], ["N", 0.0, 0.8333, 0.4283], ["N", 1.0, 0.3333, 0.4283], ["Ga", 0.1667, 0.6667, 0.3906], ["Ga", 0.3333, 1.0, 0.3906], ["Ga", 0.1667, 0.1667, 0.3906], ["Ga", 0.3333, 0.5, 0.3906], ["Ga", 0.5, 0.8333, 0.3906], ["Ga", 0.5, 0.3333, 0.3906], ["Ga", 0.6667, 0.6667, 0.3906], ["Ga", 0.8333, 1.0, 0.3906], ["Ga", 0.6667, 0.1667, 0.3906], ["Ga", 0.8333, 0.5, 0.3906], ["Ga", 0.0, 0.8333, 0.3906], ["Ga", 1.0, 0.3333, 0.3906], ["N", 0.0, 0.5, 0.3783], ["N", 0.1667, 0.8333, 0.3783], ["N", 0.0, 0.0, 0.3783], ["N", 0.1667, 0.3333, 0.3783], ["N", 0.3333, 0.6667, 0.3783], ["N", 0.3333, 0.1667, 0.3783], ["N", 0.5, 0.5, 0.3783], ["N", 0.6667, 0.8333, 0.3783], ["N", 0.5, 0.0, 0.3783], ["N", 0.6667, 0.3333, 0.3783], ["N", 0.8333, 0.6667, 0.3783], ["N", 0.8333, 0.1667, 0.3783], ["Ga", 0.0, 0.5, 0.3405], ["Ga", 0.1667, 0.8333, 0.3405], ["Ga", 0.0, 0.0, 0.3405], ["Ga", 0.1667, 0.3333, 0.3405], ["Ga", 0.3333, 0.6667, 0.3405], ["Ga", 0.3333, 0.1667, 0.3405], ["Ga", 0.5, 0.5, 0.3405], ["Ga", 0.6667, 0.8333, 0.3405], ["Ga", 0.5, 0.0, 0.3405], ["Ga", 0.6667, 0.3333, 0.3405], ["Ga", 0.8333, 0.6667, 0.3405], ["Ga", 0.8333, 0.1667, 0.3405], ["N", 0.1667, 0.6667, 0.3282], ["N", 0.3333, 1.0, 0.3282], ["N", 0.1667, 0.1667, 0.3282], ["N", 0.3333, 0.5, 0.3282], ["N", 0.5, 0.8333, 0.3282], ["N", 0.5, 0.3333, 0.3282], ["N", 0.6667, 0.6667, 0.3282], ["N", 0.8333, 1.0, 0.3282], ["N", 0.6667, 0.1667, 0.3282], ["N", 0.8333, 0.5, 0.3282], ["N", 0.0, 0.8333, 0.3282], ["N", 1.0, 0.3333, 0.3282], ["H", 0.3333, 1.0, 0.3085], ["H", 0.1667, 0.1667, 0.3085], ["H", 0.3333, 0.5, 0.3085], ["H", 0.5, 0.8333, 0.3085], ["H", 0.6667, 0.6667, 0.3085], ["H", 0.6667, 0.1667, 0.3085], ["H", 0.8333, 0.5, 0.3085], ["H", 0.0, 0.8333, 0.3085], ["H", 1.0, 0.3333, 0.3085], ["Ga", 0.9992, 0.5152, 0.0002], ["Ga", 0.1459, 0.8129, 0.0001], ["Ga", 0.9971, 0.0014, 0.9998], ["Ga", 0.1716, 0.3369, 0.9959], ["Ga", 0.3409, 0.6768, 0.9994], ["Ga", 0.3301, 0.165, 0.0051], ["Ga", 0.4961, 0.5008, 0.9984], ["Ga", 0.6783, 0.8341, 0.0001], ["Ga", 0.5097, 0.0001, 0.9992], ["Ga", 0.6717, 0.3376, 0.999], ["Ga", 0.8472, 0.6634, 0.0008], ["Ga", 0.8287, 0.1679, 0.9991], ["N", 0.1735, 0.6672, 0.0135], ["N", 0.3279, 0.9913, 0.0089], ["N", 0.1637, 0.1664, 0.0124], ["N", 0.3332, 0.5053, 0.0116], ["N", 0.5106, 0.8342, 0.0127], ["N", 0.4986, 0.3333, 0.0114], ["N", 0.6715, 0.6605, 0.011], ["N", 0.836, 0.006, 0.0128], ["N", 0.665, 0.1696, 0.0127], ["N", 0.8311, 0.4959, 0.0148], ["N", 0.9988, 0.8392, 0.0138], ["N", 0.0011, 0.3397, 0.0087], ["Ga", 0.1679, 0.666, 0.0505], ["Ga", 0.3327, 0.997, 0.0496], ["Ga", 0.1642, 0.1668, 0.0502], ["Ga", 0.3327, 0.5008, 0.0491], ["Ga", 0.5014, 0.8326, 0.0499], ["Ga", 0.502, 0.3355, 0.0499], ["Ga", 0.6673, 0.6655, 0.0492], ["Ga", 0.8334, 0.0008, 0.05], ["Ga", 0.667, 0.1675, 0.0498], ["Ga", 0.8331, 0.4994, 0.0512], ["Ga", 0.9995, 0.8344, 0.0507], ["Ga", 0.0005, 0.3345, 0.0483], ["N", 0.0, 0.5, 0.0624], ["N", 0.1667, 0.8333, 0.0624], ["N", 0.0, 0.0, 0.0624], ["N", 0.1667, 0.3333, 0.0624], ["N", 0.3333, 0.6667, 0.0624], ["N", 0.3333, 0.1667, 0.0624], ["N", 0.5, 0.5, 0.0624], ["N", 0.6667, 0.8333, 0.0624], ["N", 0.5, 0.0, 0.0624], ["N", 0.6667, 0.3333, 0.0624], ["N", 0.8333, 0.6667, 0.0624], ["N", 0.8333, 0.1667, 0.0624], ["Ga", 0.0, 0.5, 0.1001], ["Ga", 0.1667, 0.8333, 0.1001], ["Ga", 0.0, 0.0, 0.1001], ["Ga", 0.1667, 0.3333, 0.1001], ["Ga", 0.3333, 0.6667, 0.1001], ["Ga", 0.3333, 0.1667, 0.1001], ["Ga", 0.5, 0.5, 0.1001], ["Ga", 0.6667, 0.8333, 0.1001], ["Ga", 0.5, 0.0, 0.1001], ["Ga", 0.6667, 0.3333, 0.1001], ["Ga", 0.8333, 0.6667, 0.1001], ["Ga", 0.8333, 0.1667, 0.1001], ["N", 0.1667, 0.6667, 0.1125], ["N", 0.3333, 1.0, 0.1125], ["N", 0.1667, 0.1667, 0.1125], ["N", 0.3333, 0.5, 0.1125], ["N", 0.5, 0.8333, 0.1125], ["N", 0.5, 0.3333, 0.1125], ["N", 0.6667, 0.6667, 0.1125], ["N", 0.8333, 1.0, 0.1125], ["N", 0.6667, 0.1667, 0.1125], ["N", 0.8333, 0.5, 0.1125], ["N", 0.0, 0.8333, 0.1125], ["N", 1.0, 0.3333, 0.1125], ["Ga", 0.1667, 0.6667, 0.1502], ["Ga", 0.3333, 1.0, 0.1502], ["Ga", 0.1667, 0.1667, 0.1502], ["Ga", 0.3333, 0.5, 0.1502], ["Ga", 0.5, 0.8333, 0.1502], ["Ga", 0.5, 0.3333, 0.1502], ["Ga", 0.6667, 0.6667, 0.1502], ["Ga", 0.8333, 1.0, 0.1502], ["Ga", 0.6667, 0.1667, 0.1502], ["Ga", 0.8333, 0.5, 0.1502], ["Ga", 0.0, 0.8333, 0.1502], ["Ga", 1.0, 0.3333, 0.1502], ["N", 0.0, 0.5, 0.1625], ["N", 0.1667, 0.8333, 0.1625], ["N", 0.0, 0.0, 0.1625], ["N", 0.1667, 0.3333, 0.1625], ["N", 0.3333, 0.6667, 0.1625], ["N", 0.3333, 0.1667, 0.1625], ["N", 0.5, 0.5, 0.1625], ["N", 0.6667, 0.8333, 0.1625], ["N", 0.5, 0.0, 0.1625], ["N", 0.6667, 0.3333, 0.1625], ["N", 0.8333, 0.6667, 0.1625], ["N", 0.8333, 0.1667, 0.1625], ["Ga", 0.0, 0.5, 0.2002], ["Ga", 0.1667, 0.8333, 0.2002], ["Ga", 0.0, 0.0, 0.2002], ["Ga", 0.1667, 0.3333, 0.2002], ["Ga", 0.3333, 0.6667, 0.2002], ["Ga", 0.3333, 0.1667, 0.2002], ["Ga", 0.5, 0.5, 0.2002], ["Ga", 0.6667, 0.8333, 0.2002], ["Ga", 0.5, 0.0, 0.2002], ["Ga", 0.6667, 0.3333, 0.2002], ["Ga", 0.8333, 0.6667, 0.2002], ["Ga", 0.8333, 0.1667, 0.2002], ["N", 0.1667, 0.6667, 0.2126], ["N", 0.3333, 1.0, 0.2126], ["N", 0.1667, 0.1667, 0.2126], ["N", 0.3333, 0.5, 0.2126], ["N", 0.5, 0.8333, 0.2126], ["N", 0.5, 0.3333, 0.2126], ["N", 0.6667, 0.6667, 0.2126], ["N", 0.8333, 1.0, 0.2126], ["N", 0.6667, 0.1667, 0.2126], ["N", 0.8333, 0.5, 0.2126], ["N", 0.0, 0.8333, 0.2126], ["N", 1.0, 0.3333, 0.2126], ["H", 0.3333, 1.0, 0.2322], ["H", 0.1667, 0.1667, 0.2322], ["H", 0.3333, 0.5, 0.2322], ["H", 0.5, 0.8333, 0.2322], ["H", 0.6667, 0.6667, 0.2322], ["H", 0.6667, 0.1667, 0.2322], ["H", 0.8333, 0.5, 0.2322], ["H", 0.0, 0.8333, 0.2322], ["H", 1.0, 0.3333, 0.2322], ["B", 0.3333, 0.3935, 0.9516], ["B", 0.2268, 0.7657, 0.7643], ["O", 0.275, 0.3226, 0.8639], ["O", 0.1698, 0.9512, 0.6537], ["O", 0.3407, 0.7353, 0.9651], ["O", 0.6495, 0.884, 0.7404], ["O", 0.359, 0.3798, 0.925], ["O", 0.5965, 0.4319, 0.8076], ["Ba", 0.2012, 0.4145, 0.7759], ["O", 0.7467, 0.3095, 0.6497], ["B", 0.7656, 0.7847, 0.8384], ["B", 0.9347, 0.4533, 0.8248], ["O", 0.6726, 0.6433, 0.8314], ["Ba", 0.9756, 0.1244, 0.8441], ["O", 0.6752, 0.1886, 0.7799], ["O", 0.2982, 0.7552, 0.6732], ["Ba", 0.4332, 0.1129, 0.788], ["O", 0.4591, 0.4967, 0.9635], ["O", 0.4672, 0.0537, 0.7061], ["O", 0.934, 0.5105, 0.8038], ["Ba", 0.7417, 0.4316, 0.7583], ["B", 0.0666, 0.5444, 0.7387], ["O", 0.0172, 0.8395, 0.7166], ["N", 0.7038, 0.8735, 0.8403], ["Ba", 0.5707, 0.7631, 0.7833], ["O", 0.8763, 0.0641, 0.671], ["O", 0.1202, 0.1167, 0.8888], ["Ba", 0.3358, 0.3178, 0.6145], ["O", 0.3292, 0.1941, 0.6615], ["O", 0.979, 0.9685, 0.9642], ["O", 0.8329, 0.8369, 0.5644], ["B", 0.9386, 0.0469, 0.6491], ["O", 0.1194, 0.5434, 0.6545], ["O", 0.9631, 0.4393, 0.5767], ["O", 0.4368, 0.5538, 0.7517], ["N", 0.5333, 0.9834, 0.9638], ["Ba", 0.4256, 0.0116, 0.6557], ["B", 0.6704, 0.0411, 0.9516], ["O", 0.4919, 0.8791, 0.6164], ["N", 0.1378, 0.3593, 0.58], ["Ba", 0.8175, 0.1408, 0.7546], ["Ba", 0.6289, 0.7281, 0.6054], ["O", 0.8395, 0.6685, 0.6286], ["O", 0.541, 0.9633, 0.8556], ["O", 0.7947, 0.134, 0.9644], ["O", 0.876, 0.1948, 0.5754], ["Ba", 0.7806, 0.8261, 0.7064], ["O", 0.353, 0.884, 0.9306], ["O", 0.2079, 0.7418, 0.8316], ["B", 0.4619, 0.8716, 0.5903], ["O", 0.7243, 0.8216, 0.9661], ["Ba", 0.4073, 0.8028, 0.7204], ["N", 0.9481, 0.3945, 0.8463], ["B", 0.9973, 0.3286, 0.5782], ["N", 0.0892, 0.1183, 0.6451], ["Ba", 0.9696, 0.1739, 0.924], ["Ba", 0.2434, 0.0914, 0.724], ["O", 0.1112, 0.7795, 0.5768], ["Ba", 0.0235, 0.7904, 0.795], ["B", 0.8671, 0.3461, 0.8703], ["B", 0.4905, 0.5149, 0.7327], ["O", 0.7763, 0.3898, 0.8789], ["O", 0.7028, 0.2368, 0.7164], ["B", 0.4911, 0.3922, 0.9199], ["O", 0.0343, 0.1617, 0.7963], ["O", 0.5049, 0.2299, 0.7367], ["N", 0.0079, 0.615, 0.7251], ["B", 0.6168, 0.9139, 0.8479], ["Ba", 0.7361, 0.1121, 0.6201], ["N", 0.2767, 0.535, 0.6867], ["Ba", 0.16, 0.9074, 0.8575], ["Ba", 0.0286, 0.9109, 0.608], ["O", 0.6835, 0.0061, 0.927], ["O", 0.6168, 0.5496, 0.7246], ["O", 0.9974, 0.6667, 0.977], ["Ba", 0.5811, 0.3758, 0.6829], ["N", 0.1983, 0.3105, 0.9615], ["N", 0.4176, 0.7363, 0.5781], ["B", 0.408, 0.8647, 0.9534], ["B", 0.6755, 0.5721, 0.8076], ["O", 0.3498, 0.1377, 0.5766], ["N", 0.477, 0.9987, 0.5772], ["Ba", 0.2369, 0.5524, 0.8587], ["B", 0.2505, 0.2067, 0.8774], ["B", 0.1933, 0.0902, 0.6548], ["O", 0.3707, 0.4046, 0.7139], ["O", 0.7525, 0.6422, 0.6719], ["B", 0.3183, 0.4653, 0.6997], ["O", 0.187, 0.626, 0.7554], ["N", 0.2989, 0.8155, 0.788], ["B", 0.4422, 0.0998, 0.5886], ["O", 0.2193, 0.1646, 0.7721], ["O", 0.159, 0.0529, 0.8142], ["Ba", 0.7278, 0.421, 0.6075], ["O", 0.85, 0.8141, 0.9298], ["Ba", 0.594, 0.1257, 0.8958], ["N", 0.5082, 0.2768, 0.93], ["O", 0.3204, 0.6276, 0.8115], ["B", 0.1382, 0.1251, 0.794], ["O", 0.1475, 0.7861, 0.9051], ["O", 0.3087, 0.6937, 0.9027], ["O", 0.497, 0.1659, 0.6113], ["B", 0.7302, 0.614, 0.6463], ["B", 0.8514, 0.8666, 0.9532], ["Ba", 0.5544, 0.4019, 0.8569], ["B", 0.0675, 0.7643, 0.7303], ["B", 0.5609, 0.1692, 0.7206], ["O", 0.7504, 0.6576, 0.7879], ["B", 0.2324, 0.6136, 0.6703], ["Ba", 0.921, 0.3137, 0.6843], ["O", 0.5504, 0.4951, 0.5775], ["Ba", 0.0179, 0.7071, 0.6733], ["Ba", 0.2262, 0.0525, 0.9279], ["Ba", 0.8693, 0.5924, 0.9208], ["Ba", 0.5486, 0.7087, 0.9256], ["B", 0.607, 0.322, 0.9482], ["O", 0.5897, 0.5039, 0.907], ["O", 0.0193, 0.4039, 0.7393], ["N", 0.1817, 0.8431, 0.7487], ["O", 0.3488, 0.1608, 0.8794], ["B", 0.2618, 0.7758, 0.9118], ["O", 0.5963, 0.5202, 0.6371], ["O", 0.9018, 0.8329, 0.8426], ["N", 0.7136, 0.3807, 0.9642], ["B", 0.2771, 0.7267, 0.8103], ["O", 0.8808, 0.2484, 0.8849], ["O", 0.8465, 0.9641, 0.629], ["Ba", 0.1823, 0.6221, 0.605]]}, "definitions": "The barrier for holes is the channel's valence edge less the insulator's, and that for electrons is the insulator's conduction edge less the channel's. By our own rule, the glass's valence edge passes over one filled level for every 20 anions, which in oxides usually puts it 0.2 to 0.7 eV under the highest, and with nitrogen can put it further. Its conduction edge passes over up to as many empty levels that are spread over fewer than ten atoms.", "run_times": ["r²SCAN and HSE06 on the channel's crystal (4 atoms): 11 s on 16 vCPUs (Intel Xeon).", "melt, quench and vibrations of the glass with PET-MAD, 6 runs (111 atoms): 1,633 to 2,477 s each on 4 vCPUs (AMD EPYC).", "r²SCAN relaxation of the glass in the DFT code, 6 runs (111 atoms): 252 to 804 s each on 16 vCPUs (AMD EPYC, Intel Xeon).", "levels of the glass in the DFT code, once with HSE06 and twice with dielectric-dependent PBE0, 6 runs (111 atoms): 382 to 798 s each on 16 vCPUs (Intel Xeon).", "melt and quench of the insulator on the channel with PET-MAD, 10 runs (296 atoms): 1,240 to 1,896 s each on 16 vCPUs (AMD EPYC).", "r²SCAN relaxation of the stack in the DFT code, 10 runs (386 atoms): 571 to 1,729 s each on 16 vCPUs (AMD EPYC, Intel Xeon)."]}